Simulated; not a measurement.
{"formula": "PtGeS", "space_group": "Pca2_1", "property": "Seebeck coefficient against doping and temperature", "of": {"carriers": "holes"}, "method": {"name": "Boltzmann equation at a constant relaxation time, on r²SCAN's bands with spin–orbit coupling", "program": "The DFT code and BoltzTraP2 26.3.1"}, "notes": ["BoltzTraP2 interpolated the bands from 506 k-points that symmetry leaves distinct, and misses further points near the edges by about 2 meV.", "Each mass is that of one parabolic band with as many holes and the same conductivity or Seebeck coefficient. Those are of the holes alone, and count the undoped crystal's own among them.", "The values without an axis are for grains of all orientations side by side.", "While one sign of carrier conducts, the coefficient depends on how the relaxation time changes with energy, and not on its length. The second set of values has scattering in proportion to the density of states, which in doped crystals missed measurements by more, nearly always falling short, and sometimes had the wrong sign.", "The highest power factor is sought among the dopings of 10¹⁷ to 10²¹ per cm³ that give the coefficient the carriers' own sign, and leave the Fermi level within 0.5 eV of the gap.", "Doping only moves the Fermi level in the static crystal's bands, which is crude at 10²¹ per cm³. Phonon drag and polarons are left out, and whether the crystal can be so doped or so heated isn't calculated."], "caution": "Some of these results are doubtful; see the notes after them.", "structure": {"cell": {"a": 5.896, "b": 5.936, "c": 5.868}, "sites": [["Pt", "4a", 0.003, 0.2498, 0], ["Ge", "4a", 0.1132, 0.1317, 0.3864], ["S", "4a", 0.1136, 0.637, 0.1109]], "relaxed_in": "r²SCAN", "starting_structure": "a calculated one from the Materials Project"}, "values": {"net_doping_per_cm3": [1e+18, 1e+19, 1e+20, 1e+21], "seebeck_coefficient_microvolt_per_K": {"300 K": [549, 356, 189, 66], "600 K": [674, 477, 285, 118], "900 K": [622, 533, 339, 156]}, "seebeck_coefficient_with_scattering_by_density_of_states_microvolt_per_K": {"300 K": [427, 236, 89, 24], "600 K": [564, 368, 184, 54], "900 K": [275, 437, 250, 88]}, "seebeck_coefficient_by_axis_microvolt_per_K": {"a": {"300 K": [537, 343, 177, 69], "600 K": [667, 470, 280, 120], "900 K": [615, 532, 338, 158]}, "b": {"300 K": [544, 350, 184, 62], "600 K": [668, 471, 279, 116], "900 K": [653, 530, 335, 155]}, "c": {"300 K": [581, 387, 215, 68], "600 K": [691, 493, 298, 118], "900 K": [588, 540, 344, 155]}}, "conductivity_over_relaxation_time_1e18_per_ohm_m_s": {"300 K": [0.057, 0.57, 5.4, 41], "600 K": [0.046, 0.46, 4.4, 36], "900 K": [0.041, 0.37, 3.6, 31]}, "conductivity_over_relaxation_time_by_axis_1e18_per_ohm_m_s": {"a": {"300 K": [0.059, 0.58, 5.3, 37], "600 K": [0.044, 0.43, 4.2, 33], "900 K": [0.038, 0.34, 3.4, 28]}, "b": {"300 K": [0.074, 0.73, 6.8, 48], "600 K": [0.056, 0.56, 5.4, 42], "900 K": [0.048, 0.44, 4.3, 36]}, "c": {"300 K": [0.038, 0.38, 4.1, 39], "600 K": [0.038, 0.38, 3.8, 33], "900 K": [0.037, 0.32, 3.2, 28]}}, "undoped_seebeck_coefficient_microvolt_per_K": {"600 K": -273, "900 K": -174}, "undoped_seebeck_coefficient_with_scattering_by_density_of_states_microvolt_per_K": {"600 K": -748, "900 K": -496}, "undoped_seebeck_coefficient_by_axis_microvolt_per_K": {"a": {"600 K": -303, "900 K": -192}, "b": {"600 K": -26, "900 K": -16}, "c": {"600 K": -456, "900 K": -294}}, "undoped_conductivity_over_relaxation_time_1e18_per_ohm_m_s": {"600 K": 0.00036, "900 K": 0.021}, "undoped_conductivity_over_relaxation_time_by_axis_1e18_per_ohm_m_s": {"a": {"600 K": 0.00035, "900 K": 0.021}, "b": {"600 K": 0.00033, "900 K": 0.02}, "c": {"600 K": 0.00039, "900 K": 0.024}}, "undoped_carriers_of_each_sign_per_cm3": {"600 K": 2700000000000000.0, "900 K": 2.1e+17}, "fermi_level_below_the_valence_band_top_eV": {"300 K": [-0.09, -0.02, 0.05, 0.18], "600 K": [-0.25, -0.14, -0.01, 0.15], "900 K": [-0.45, -0.28, -0.09, 0.12]}, "conductivity_mass_in_electron_masses": {"300 K": [0.5, 0.5, 0.52, 0.68], "600 K": [0.61, 0.62, 0.63, 0.78], "900 K": [0.76, 0.76, 0.78, 0.91]}, "seebeck_mass_in_electron_masses": {"300 K": [1.5, 1.6, 1.9, 2.2], "600 K": [2.0, 2.0, 2.1, 2.2], "900 K": [2.1, 2.1, 2.1, 2.2]}, "highest_power_factor_over_relaxation_time_1e10_W_per_m_K2_s": {"300 K": 24, "600 K": 54, "900 K": 76}, "doping_at_that_power_factor_per_cm3": {"300 K": 3e+20, "600 K": 6e+20, "900 K": 8e+20}, "seebeck_coefficient_at_that_power_factor_microvolt_per_K": {"300 K": 118, "600 K": 156, "900 K": 170}, "gap_of_these_bands_eV": 1.04}, "ground_state": {"method": "r²SCAN", "program": "dft", "energy_above_hull_meV_per_atom": 0, "magnetic_order": "none"}, "notes_on_the_results": {"notes": ["The undoped crystal's own electrons and holes change the coefficient by 10 μV/K or more up to 10¹⁸ per cm³ at 900 K, and the second set's often at heavier doping and lower temperature too. Those values hang on the gap, and on giving electrons and holes the same relaxation time. r²SCAN usually makes a gap too narrow. HSE06 gives these bands a gap of 1.39 eV.", "The bands have a gap of 1.04 eV, against a gap of 1.04 eV without spin–orbit coupling.", "Within 0.3 eV of their top, the valence bands have maxima at a point near k = (0.4, 0.38, 0) (4 valleys, with one spin), at a point near k = (0.38, 0.37, 0) (4 valleys, with one spin, 0.03 eV lower), at a point near k = (0.38, 0, 0.4) (4 valleys, with one spin, 0.06 eV lower), at a point near k = (0, 0.4, 0.35) (4 valleys, with one spin, 0.07 eV lower) and further off at other points. Here k is in the reciprocal axes of the conventional cell. Valleys with a barrier of under 15 meV between them count as one. Where the coupling parts the spins, a valley that is named for a point may lie beside it.", "The undoped values hang on the gap, and the coefficient above all on the assumption that electrons and holes have the same relaxation time. At 600 K they hold only for a perfect crystal, since a real one's defects can outnumber so few carriers. At 600 K the coefficient can be tens of μV/K off, since the sums count no state over 18 kT from the Fermi level. At 300 K the gap is too wide for the sums to give them.", "The remaining notes are on the crystal's structure and ground state.", "At its size, the gap in r²SCAN is typically 20 to 40% too narrow, by our tests, and can be under half the real one."], "on_the_method": {"known_error": "In our only tests with gaps over 1 eV in r²SCAN, on three oxides and TiCoSb, whose gaps reach 2.2 eV, it fell short of all 14 measured coefficients, typically by a third."}}, "run_times": {"this_property": ["r²SCAN+SOC single point with band energies, 5 runs (12 atoms, 54 k-points): from 29 s (bands at 23 k-points) to 95 s (bands at 218 k-points) on 16 vCPUs (AMD EPYC), summing to 4.8 min.", "BoltzTraP2, band interpolation and Boltzmann transport (12 atoms, 24 bands, 506 irreducible k-points): 27 s on 4 vCPUs (AMD EPYC).", "BoltzTraP2, band interpolation and search for valleys (12 atoms, 24 bands, 506 irreducible k-points): 18 s on 4 vCPUs (AMD EPYC).", "Together these used 80 vCPU-minutes."]}}